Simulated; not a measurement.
{"property": "core-level binding energies and their shifts (XPS)", "surface": "bare Ir(111)", "species": "What this step leaves on the surface.", "step": "Dissociative adsorption, on bare Ir(111): CCTBA dissociates at its Co–C bond", "equation": "CCTBA → CO* + C₁₁H₁₀Co₂O₅*", "notation": "A star marks what is bound to the surface.", "molecules": ["CCTBA, dicobalt hexacarbonyl tert-butylacetylene"], "structure_from": "r²SCAN+rVV10 in our DFT code relaxed it, after a search with a learned potential. In that functional the step's energy is -3.77 eV, where a negative one is downhill. That doesn't show that the step occurs, and the product may have lower forms.", "series": ["Core levels after a step on several surfaces: CCTBA dissociates at its Co–C bond, changing the surface"], "slab": "The slab was cut from the bulk crystal, with 4 atomic layers. The lowest 2 are held at the bulk's places. Here its cell has 64 Ir, 12 C, 2 Co, 6 O and 10 H in all, on 1.02 nm², which makes 0.98 of the added species per nm².", "definition": "A binding energy is the energy that takes one electron out of that atom's core shell, with the other electrons relaxed and the nuclei held, as in the main line of an X-ray photoelectron spectrum (XPS). It counts from the Fermi level. For a shift from a gas, the clean face's work function is added. A shift is this line less the other, so that a positive one is a higher binding energy. Its initial-state part is the change in the depth of the shell's Kohn–Sham level without a hole, and its final-state part is the rest, which is negative where the hole is better screened. Satellites, multiplets and vibrations are left out.", "method": "Plane-wave PAW DFT in VASP 6.6.1, in r²SCAN, RPBE and PBEsol, all on that one structure, with a cutoff of 450 eV, real-space projectors, Gaussian smearing of 0.15 eV, a shifted 3×3 mesh, and the Coulomb kernel cut off across the vacuum. The PAW files are Ir, C, Co, O and H. Each energy is the difference of two self-consistent total energies, with and without the hole (ΔSCF). The hole is spherical and has no spin, and the rest of the core is frozen. The runs have no spin. The electron goes to the Fermi level. Our own classical correction, for a charge and its mirror image with the calculated dipole, takes out the repulsion of the hole's periodic images. Charges are Bader's, from critic2, and count the hole's own. They're only a rough guide to a shift, since a hole makes its atom's basin swell, and the border between two atoms of one element moves easily. So a species' gain of Bader electrons overstates what the hole draws from the slab, most of all where its atom is bonded to the surface. A bond here is a distance within about 0.4 Å of the sum of two covalent radii.", "scale": "The calculation gives only differences, so each functional is made to match one measured line of each element, which no shift depends on: Co 2p3/2 at 778.06 eV from the Fermi level in CoTe₂ (as given by Shelke et al., 2025); C 1s at 290.84 eV in CH4 gas (as given by Wang and Chong, 2025); O 1s at 539.9 eV in H2O gas (as given by Ozaki et al., 2016); Ir 4f7/2 at 60.8 eV from the Fermi level in iridium (as given by the X-Ray Data Booklet).", "known_errors": "Our lab check was on faces of metals, clean and with atoms or small molecules. r²SCAN missed 19 measured shifts of the substrate's own top atoms by 0.07 eV on average, or 20% of their mean size (RPBE by 0.06 eV and PBEsol by 0.06 eV), and by 0.1 at most, and had the right sign in 15 of the 15 of 0.2 eV or more. It missed 34 binding energies by 0.20 eV on average, or 0.05% (RPBE by 0.26 eV and PBEsol by 0.27 eV), and by 0.7 at most. In a change of those from one species or surface to another it missed by 0.29 eV, or 23% of the changes' mean size. That met our own marks. It had no case like this one, with such a species on this sort of substrate, so these values' errors may be larger. A transition metal's own line in a compound is less sure: r²SCAN missed 6 measured shifts of Ti, Cr, Fe and Co between gases by 0.45 eV on average, or 18% (HSE06 by 0.30 eV). The scale of Co is set in a metallic crystal, and carries over to other materials less well. On such scales r²SCAN's binding energies of gases were off from measurements by -0.1 to +0.1 eV for Sn, -1.2 to -0.3 eV for Ti, -1.1 to -0.3 eV for Cr, +0.3 to +0.4 eV for Fe and +0.2 to +0.9 eV for Co (at most 0.3%), and no other element was tested. A distance between such a line and another element's has that error too, and shifts between like compounds should be surer. On the molecules by which we chose the PAW files, r²SCAN's shifts differed on average from those of all-electron PySCF, whose whole core relaxes, by 0.04 eV for Co (5%; 2 molecules; 0.17 eV in the final-state part alone), 0.05 eV for C (1%; 10 molecules; 0.03 eV in the final-state part alone) and 0.03 eV for O (2%; 8 molecules; 0.05 eV in the final-state part alone). No all-electron calculation has tested the frozen core of Ir. In tests on Al, Cu or Ru, a line moved by 0.02 eV on average and 0.07 at most with the holes twice as far apart, at the same coverage (6 holes, in PBEsol); by 0.01 eV on average and 0.02 at most with a finer k-mesh (6 holes, in PBEsol); by 0.04 eV on average and 0.14 at most with a cutoff of 600 eV and exact projectors (6 holes, in r²SCAN). At the top of a tall species the holes' distance moved one by 0.11 eV. No thicker slab of a metal was tested. No shift of a surface species from a free molecule was checked against measurements, and such a one also has the error of the face's vacuum level. The lines are for this coverage, and include the field of the species in the other cells. In three PBEsol tests outside metals, a quarter of the coverage moved a line by 0.14 to 0.37 eV, or 14 to 27% of the species' change to the vacuum level. A line also depends on its structure: bonds 0.02 Å shorter moved one molecule's Hf 4f by 0.22 eV.", "not_calculated": "The lines of 3 further sorts of atom in or beside the species.", "substrate": {"about": "Its own lines are of a hole in a supercell of 64 atoms of the bulk crystal, at the slab's calculated lattice. The scales' crystals have lattices of their own, so even a pure metal's line can differ a little from the one that sets its scale.", "binding_energy_eV": {"Ir 4f7/2": {"r²SCAN": 60.81, "RPBE": 60.81, "PBEsol": 60.81}}, "clean_face's_work_function_eV": {"r²SCAN": 5.56, "RPBE": 5.35, "PBEsol": 5.64}, "work_function_with_the_species_in_r²SCAN_eV": 5.19}, "lines": [{"line": "Co 2p3/2", "atom": "Co1", "which_is": "Co in C11H10Co2O5, bonded to 4 C and Co, and to Ir of the surface", "atoms_like_it_with_itself": 1, "bond_lengths_ang": {"C": [1.89, 1.95, 1.95, 1.99], "Co": [2.51], "surface Ir": [2.62]}, "height_over_the_clean_face's_outermost_heavy_atom_ang": 2.2, "binding_energy_eV": {"r²SCAN": 778.63, "RPBE": 778.7, "PBEsol": 778.72}, "shifts": [{"from": "free CCTBA's Co bonded to 5 C and Co", "eV": {"r²SCAN": -2.68, "RPBE": -2.69, "PBEsol": -2.5}, "initial-state_part_in_r²SCAN_eV": -0.43, "final-state_part_in_r²SCAN_eV": -2.25}], "in_r²SCAN": {"bader_charge_without_and_with_the_hole_e": [0.51, 0.37], "species'_gain_of_bader_electrons_with_the_hole": 0.96, "correction_for_the_hole's_images_already_included_eV": -0.01}}, {"line": "C 1s", "atom": "C2", "which_is": "C in CO, bonded to O, and to 3 Ir of the surface", "atoms_like_it_with_itself": 1, "bond_lengths_ang": {"O": [1.19], "surface Ir": [2.09, 2.1, 2.11]}, "height_over_the_clean_face's_outermost_heavy_atom_ang": 1.4, "binding_energy_eV": {"r²SCAN": 285.45, "RPBE": 285.41, "PBEsol": 285.6}, "shifts": [{"from": "free CCTBA's C bonded to O and Co (the mean of 6 such atoms, at 293.23 eV in r²SCAN, which lie from 293.15 to 293.38)", "eV": {"r²SCAN": -2.22, "RPBE": -2.14, "PBEsol": -2.0}, "initial-state_part_in_r²SCAN_eV": 0.58, "final-state_part_in_r²SCAN_eV": -2.8}], "in_r²SCAN": {"bader_charge_without_and_with_the_hole_e": [0.73, -0.01], "species'_gain_of_bader_electrons_with_the_hole": 1.19, "correction_for_the_hole's_images_already_included_eV": 0.0}}, {"line": "O 1s", "atom": "O3", "which_is": "O in CO, bonded to C", "atoms_like_it_with_itself": 1, "bond_lengths_ang": {"C": [1.19]}, "height_over_the_clean_face's_outermost_heavy_atom_ang": 2.6, "binding_energy_eV": {"r²SCAN": 530.1, "RPBE": 530.12, "PBEsol": 530.24}, "shifts": [{"from": "free CCTBA's O bonded to C", "eV": {"r²SCAN": -3.85, "RPBE": -3.84, "PBEsol": -3.65}, "initial-state_part_in_r²SCAN_eV": -0.85, "final-state_part_in_r²SCAN_eV": -3.0}], "in_r²SCAN": {"bader_charge_without_and_with_the_hole_e": [-1.09, -0.72], "species'_gain_of_bader_electrons_with_the_hole": 0.92, "correction_for_the_hole's_images_already_included_eV": 0.0}}, {"line": "Co 2p3/2", "atom": "Co4", "which_is": "Co in C11H10Co2O5, bonded to 5 C and Co", "atoms_like_it_with_itself": 1, "bond_lengths_ang": {"C": [1.76, 1.76, 1.77, 1.92, 1.99], "Co": [2.51]}, "height_over_the_clean_face's_outermost_heavy_atom_ang": 4.1, "doubt": "The hole draws much of an electron from the slab, although it lies over 4 Å above the surface. That state may be weak in a spectrum, whose main line would then lie higher.", "binding_energy_eV": {"r²SCAN": 779.69, "RPBE": 779.74, "PBEsol": 779.73}, "shifts": [{"from": "free CCTBA's Co bonded to 5 C and Co", "eV": {"r²SCAN": -1.62, "RPBE": -1.65, "PBEsol": -1.49}, "initial-state_part_in_r²SCAN_eV": 0.54, "final-state_part_in_r²SCAN_eV": -2.16}], "in_r²SCAN": {"bader_charge_without_and_with_the_hole_e": [0.56, 0.38], "species'_gain_of_bader_electrons_with_the_hole": 0.9, "correction_for_the_hole's_images_already_included_eV": -0.01}}, {"line": "C 1s", "atom": "C5", "which_is": "C in C11H10Co2O5, bonded to O and Co, and to Ir of the surface", "atoms_like_it_with_itself": 2, "bond_lengths_ang": {"O": [1.17], "Co": [1.95], "surface Ir": [1.97]}, "height_over_the_clean_face's_outermost_heavy_atom_ang": 2.2, "binding_energy_eV": {"r²SCAN": 285.59, "RPBE": 285.49, "PBEsol": 285.69}, "shifts": [{"from": "free CCTBA's C bonded to O and Co (the mean of 6 such atoms, at 293.23 eV in r²SCAN, which lie from 293.15 to 293.38)", "eV": {"r²SCAN": -2.08, "RPBE": -2.05, "PBEsol": -1.91}, "initial-state_part_in_r²SCAN_eV": 0.49, "final-state_part_in_r²SCAN_eV": -2.57}], "in_r²SCAN": {"bader_charge_without_and_with_the_hole_e": [0.87, 0.19], "species'_gain_of_bader_electrons_with_the_hole": 1.04, "range_of_the_like_atoms'_initial-state_shifts_from_this_one_eV": [0.0, 0.06], "correction_for_the_hole's_images_already_included_eV": 0.0}}, {"line": "C 1s", "atom": "C6", "which_is": "C in C11H10Co2O5, bonded to O and Co", "atoms_like_it_with_itself": 3, "bond_lengths_ang": {"O": [1.14], "Co": [1.76]}, "height_over_the_clean_face's_outermost_heavy_atom_ang": 5.3, "doubt": "The hole draws much of an electron from the slab, although it lies over 4 Å above the surface. That state may be weak in a spectrum, whose main line would then lie higher.", "binding_energy_eV": {"r²SCAN": 286.29, "RPBE": 286.12, "PBEsol": 286.32}, "shifts": [{"from": "free CCTBA's C bonded to O and Co (the mean of 6 such atoms, at 293.23 eV in r²SCAN, which lie from 293.15 to 293.38)", "eV": {"r²SCAN": -1.38, "RPBE": -1.42, "PBEsol": -1.28}, "initial-state_part_in_r²SCAN_eV": 0.57, "final-state_part_in_r²SCAN_eV": -1.95}], "in_r²SCAN": {"bader_charge_without_and_with_the_hole_e": [1.03, 0.4], "species'_gain_of_bader_electrons_with_the_hole": 0.89, "range_of_the_like_atoms'_initial-state_shifts_from_this_one_eV": [-0.14, 0.09], "correction_for_the_hole's_images_already_included_eV": -0.03}}, {"line": "C 1s", "atom": "C7", "which_is": "C in C11H10Co2O5, bonded to 2 C and 2 Co", "atoms_like_it_with_itself": 1, "bond_lengths_ang": {"C": [1.33, 1.51], "Co": [1.99, 1.99]}, "height_over_the_clean_face's_outermost_heavy_atom_ang": 3.8, "binding_energy_eV": {"r²SCAN": 283.54, "RPBE": 283.6, "PBEsol": 283.78}, "shifts": [{"from": "free CCTBA's C bonded to 2 C and 2 Co", "eV": {"r²SCAN": -1.22, "RPBE": -1.28, "PBEsol": -1.14}, "initial-state_part_in_r²SCAN_eV": 0.72, "final-state_part_in_r²SCAN_eV": -1.94}], "in_r²SCAN": {"bader_charge_without_and_with_the_hole_e": [-0.15, -1.19], "species'_gain_of_bader_electrons_with_the_hole": 0.9, "correction_for_the_hole's_images_already_included_eV": -0.01}}, {"line": "C 1s", "atom": "C8", "which_is": "C in C11H10Co2O5, bonded to H, C and 2 Co", "atoms_like_it_with_itself": 1, "bond_lengths_ang": {"H": [1.08], "C": [1.33], "Co": [1.92, 1.95]}, "height_over_the_clean_face's_outermost_heavy_atom_ang": 4.1, "doubt": "The hole draws much of an electron from the slab, although it lies over 4 Å above the surface. That state may be weak in a spectrum, whose main line would then lie higher.", "binding_energy_eV": {"r²SCAN": 283.39, "RPBE": 283.45, "PBEsol": 283.59}, "shifts": [{"from": "free CCTBA's C bonded to H, C and 2 Co", "eV": {"r²SCAN": -1.23, "RPBE": -1.29, "PBEsol": -1.14}, "initial-state_part_in_r²SCAN_eV": 0.71, "final-state_part_in_r²SCAN_eV": -1.94}], "in_r²SCAN": {"bader_charge_without_and_with_the_hole_e": [-0.44, -1.23], "species'_gain_of_bader_electrons_with_the_hole": 0.93, "correction_for_the_hole's_images_already_included_eV": -0.01}}, {"line": "Ir 4f7/2", "atom": "Ir9", "which_is": "surface Ir bonded to 9 Ir, and to C of the species", "atoms_like_it_with_itself": 5, "bond_lengths_ang": {"Ir": "2.68 to 2.77", "species C": [2.11]}, "height_over_the_clean_face's_outermost_heavy_atom_ang": 0.1, "binding_energy_eV": {"r²SCAN": 60.4, "RPBE": 60.42, "PBEsol": 60.43}, "shifts": [{"from": "the substrate's own line", "eV": {"r²SCAN": -0.4, "RPBE": -0.39, "PBEsol": -0.38}, "initial-state_part_in_r²SCAN_eV": -0.46, "final-state_part_in_r²SCAN_eV": 0.06}], "in_r²SCAN": {"bader_charge_without_and_with_the_hole_e": [0.03, -0.12], "range_of_the_like_atoms'_initial-state_shifts_from_this_one_eV": [-0.01, 0.25], "correction_for_the_hole's_images_already_included_eV": 0.0}}, {"line": "Ir 4f7/2", "atom": "Ir10", "which_is": "surface Ir bonded to 9 Ir, and to Co of the species", "atoms_like_it_with_itself": 1, "bond_lengths_ang": {"Ir": "2.69 to 2.74", "species Co": [2.62]}, "height_over_the_clean_face's_outermost_heavy_atom_ang": 0.0, "binding_energy_eV": {"r²SCAN": 60.27, "RPBE": 60.28, "PBEsol": 60.3}, "shifts": [{"from": "the substrate's own line", "eV": {"r²SCAN": -0.54, "RPBE": -0.53, "PBEsol": -0.51}, "initial-state_part_in_r²SCAN_eV": -0.54, "final-state_part_in_r²SCAN_eV": 0.0}], "in_r²SCAN": {"bader_charge_without_and_with_the_hole_e": [-0.15, -0.3], "correction_for_the_hole's_images_already_included_eV": 0.0}}], "agreement_of_the_functionals": {"shifts_whose_sign_they_agree_on": 10, "shifts_whose_sign_they_disagree_on": 0, "their_mean_span": "0.14 eV, or 8% of the shifts' mean size"}, "clean_face's_top_atoms'_binding_energies_in_r²SCAN_eV": ["Ir bonded to 9 Ir, 0.0 Å deep: 60.34", "Ir bonded to 12 Ir, 2.2 Å deep: 60.96"], "structure": {"about": "In Å, with z along the outward normal. The atoms with lines are numbered, and the rest of the species and the slab's nearest atoms follow.", "cell_ang": [[10.844, 0.0, 0.0], [-5.422, 9.391, 0.0], [0.0, 0.0, 23.0]], "atoms": ["Co1 0.00 0.00 0.00", "C2 4.07 -2.17 -0.78", "O3 4.09 -2.16 0.41", "Co4 1.57 0.24 1.93", "C5 -0.24 1.94 -0.03", "C6 1.25 1.50 3.13", "C7 0.21 -1.17 1.59", "C8 -0.33 0.00 1.92", "Ir9 2.67 -2.97 -2.14", "Ir10 1.33 -0.61 -2.17", "C -1.33 -3.11 1.46", "C 0.04 -2.63 1.95", "C 0.06 -2.72 3.49", "C 1.13 -3.51 1.36", "O -0.48 2.73 0.80", "C -1.85 -0.38 -0.14", "O -2.77 -0.40 0.59", "O 1.04 2.30 3.91", "C 2.73 -0.88 2.68", "O 3.49 -1.51 3.26", "C 2.80 1.17 1.08", "O 3.64 1.85 0.72", "H -1.46 -4.16 1.75", "H -1.41 -3.06 0.37", "H -2.15 -2.53 1.89", "H -0.73 -2.10 3.92", "H -0.11 -3.76 3.78", "H 1.02 -2.41 3.90", "H 1.14 -3.43 0.27", "H 2.13 -3.25 1.72", "H 0.94 -4.56 1.61", "H -1.15 0.45 2.46", "Ir -0.01 1.76 -1.98", "Ir -1.41 -0.63 -2.04", "Ir 5.44 -2.98 -2.14", "Ir 4.05 -0.57 -2.15", "Ir -0.01 -2.98 -2.21", "Ir 0.00 0.17 -4.36", "Ir 1.33 -5.30 -2.21", "Ir 1.34 -2.16 -4.38", "Ir 2.68 0.17 -4.39", "Ir 4.04 -5.31 -2.22", "Ir 2.70 -4.52 -4.39", "Ir 2.72 1.75 -2.21", "Ir 4.05 -2.18 -4.39", "Ir 8.10 -2.98 -2.21", "Ir -4.09 -0.60 -2.23", "Ir 2.66 -7.62 -2.23", "Ir -0.02 -7.65 -2.22", "Ir -1.37 -5.30 -2.22", "Ir 6.77 -5.29 -2.21"]}, "run_times": ["the ground state of a slab in VASP, in PBEsol and then RPBE and then r²SCAN (94 atoms): 3,993 s on 16 vCPUs (AMD EPYC).", "a core hole of a slab in VASP, in PBEsol and then RPBE and then r²SCAN, 10 runs (94 atoms): 2,193 to 4,200 s each on 16 vCPUs (AMD EPYC, Intel Xeon)."]}